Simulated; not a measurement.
{"material": "amorphous SiO₂/largely crystalline HfO₂ with an oxide layer of 75% Th and 25% Al", "family": "dipole layers between amorphous silica and largely crystalline hafnia", "design": {"dopant": "Th", "codopant": "Al", "share": 25}, "added_cations_1e14_per_cm2": {"Al": 1.81, "Th": 5.44}, "method": "Learned potentials made this structure. NEP89 quenched the two films, and PET-MAD relaxed them, and then, with every mass set to 25 u, melted the middle of the stack at 5000 K, held it at 3200 K for 4.5 ps, cooled it to 1400 K in 9 ps and then to 100 K, and relaxed it. r²SCAN at 500 eV (PAW, Γ point, dipole correction) then relaxed it for up to 12 steps, towards 0.12 eV/Å. Atoms tagged 0 stayed where the potentials put them, and those tagged 2 moved as one body. The undoped stacks' and crystalline oxides' values were calculated beforehand in the DFT code, with the same PAW files. A threshold shift is the vacuum step of a blank, which is the same stack with a layer of HfO₂, less this stack's.", "check_against_measurements": "This method missed its check: for six elements, differences between mean shifts were 0.32 V off, where 0.25 was allowed and predicting no change gives 0.44. That supports a large change's direction, and not its size. The other quantities are unchecked. Measured with Al alone, in other stacks: +40 mV for each 10¹⁴/cm² (Suarez-Segovia et al., IEEE Electron Device Letters), and +0.12 V for 0.56 nm of its oxide (Zheng et al., IEEE Transactions on Electron Devices, 2022). No measured shift was compared for Th.", "limits": "There is no silicon channel, gate metal or fixed charge, and the layer was put at the interface by hand. The potentials have no explicit long-range electrostatics. PET-MAD's energies favour large dipoles more than r²SCAN's do, so it probably exaggerates differences between layers. The slab's free faces can set its gap. The melt's height is fixed by an assumed volume for each oxide, which the added thickness mostly repeats.", "note": "This is one small glass. Its step scatters from glass to glass by 0.6 to 1.2 V, depending on the layer, so only the mean of many is a prediction. A state's shares are as the DFT code divides it among the atoms, and another division would give other shares.", "zero_of_the_shifts": "The blank only adds HfO₂ to HfO₂, which should shift nothing, yet its vacuum step lies 0.26 ± 0.05 V from that of the stack with no layer, for an unknown cause. So the zero of these shifts is unsure by about that much, and those from the blank were mostly more negative than the measured ones. This layer's mean shift is negative from the blank and positive from the stack with no layer, so the calculation doesn't show which way it moves a threshold.", "threshold_shift_of_all_cells_V": {"mean": -0.252, "standard_error": 0.064, "cells": 127, "mean_from_the_stack_with_no_layer": 0.019}, "r2SCAN": {"vacuum_step_hafnia_less_silica_eV": -1.277, "slab_gap_eV": 4.264, "highest_filled_state_shares": {"O": 0.89, "Si": 0.01, "Hf": 0.01, "Th": 0.09, "Al": 0.0}, "lowest_empty_state_shares": {"O": 0.4, "Si": 0.0, "Hf": 0.6, "Th": 0.0, "Al": 0.0}, "threshold_shift_V": 0.361, "largest_force_left_eV_per_angstrom": 0.096, "dopants": {"Al": {"effective_coordination_number": 4.47, "oxygen_bond_angstrom": 1.832, "share_of_its_oxygens_on_Si": 0.2, "share_of_its_oxygens_on_Hf": 0.7}, "Th": {"effective_coordination_number": 5.19, "oxygen_bond_angstrom": 2.335, "share_of_its_oxygens_on_Si": 0.39, "share_of_its_oxygens_on_Hf": 0.48}}, "Si_O_Si_bridges": 43, "oxygens_on_one_Si": 10, "O_O_bonds": 0}, "structure_from_the_learned_potentials": {"cell_angstrom": [10.5, 10.5, 30.0], "elements": "O O O O O O O O O O Si O O Si O Si O Si Si Si O O Si O Si Si O O O O O O O O O Si Si Si Si O O O O Si Si Si Si O O O O O O Si O Si Si Si O Si Si O O O Si O O O O O O O O O Hf O O Hf O O O O Hf Hf O Hf Hf O O O O O O O Hf Hf Hf O O O Hf O O O O Hf O O O O O Hf Hf O O O O Hf O O O Hf Hf O O Hf Hf O O O Hf O Hf O O Hf Hf O Hf O Hf O O O O Th Th Al O O O O Th O O Th O O Al O Th O O O Th O O", "tags": "11111101011001100110110011000111111010000000110010101101010001010100000021221212222211112112111112211221111222121222221121212211222221111121221111111111111111111111111", "positions_angstrom": [[10.302, 3.492, 13.835], [5.024, 6.662, 13.174], [9.545, 10.279, 11.245], [1.435, 0.444, 10.224], [9.94, 4.52, 11.258], [2.101, 10.309, 13.975], [4.453, 9.65, 7.119], [1.175, 6.579, 15.525], [8.537, 1.467, 6.671], [8.775, 6.816, 11.225], [3.874, 5.761, 12.403], [7.376, 3.233, 5.358], [0.946, 4.693, 7.36], [3.79, 2.604, 12.886], [5.685, 0.139, 10.929], [6.876, 3.673, 9.281], [5.668, 2.308, 6.883], [5.856, 0.299, 12.524], [1.789, 2.003, 10.6], [7.638, 4.477, 6.399], [7.512, 4.7, 10.328], [6.97, 2.114, 9.756], [7.037, 1.801, 6.143], [3.736, 7.984, 9.178], [2.588, 6.742, 16.282], [10.443, 10.318, 9.893], [4.227, 7.091, 6.772], [0.634, 2.072, 6.951], [2.06, 8.692, 7.253], [7.418, 0.263, 12.871], [3.05, 2.502, 14.335], [4.137, 5.865, 10.788], [9.849, 0.566, 13.808], [0.816, 2.415, 11.798], [8.784, 2.249, 12.041], [10.15, 5.696, 7.383], [8.714, 7.121, 12.83], [1.544, 3.213, 7.689], [5.978, 0.838, 9.53], [6.539, 0.26, 5.766], [0.088, 8.867, 9.085], [5.784, 6.479, 8.748], [7.687, 3.846, 7.897], [4.573, 2.698, 8.009], [5.82, 7.952, 12.618], [4.834, 7.045, 9.935], [0.469, 8.68, 7.503], [9.09, 5.178, 6.258], [5.704, 7.91, 10.995], [5.279, 3.87, 8.923], [5.225, 9.406, 13.174], [10.352, 9.984, 6.727], [3.207, 2.191, 11.406], [8.933, 0.684, 12.493], [9.738, 0.863, 8.858], [10.028, 3.263, 12.27], [5.798, 6.813, 7.141], [8.963, 5.461, 10.381], [4.536, 1.378, 8.964], [9.944, 0.983, 7.257], [3.575, 8.362, 7.589], [7.338, 7.933, 13.12], [6.461, 5.6, 6.312], [9.945, 8.036, 13.29], [6.073, 9.755, 6.982], [5.135, 1.649, 13.076], [9.519, 5.755, 8.876], [6.605, 8.215, 6.83], [3.15, 3.108, 7.348], [6.627, 10.364, 8.398], [1.504, 2.949, 9.276], [10.481, 7.232, 6.986], [4.619, 1.299, 22.825], [1.319, 5.122, 18.85], [1.117, 8.02, 24.215], [1.114, 9.274, 22.631], [3.047, 5.248, 16.789], [6.366, 5.435, 23.114], [6.274, 2.587, 20.499], [1.119, 6.548, 22.827], [6.365, 4.06, 24.584], [8.113, 9.276, 22.632], [9.866, 5.437, 23.114], [4.619, 2.768, 24.216], [6.387, 5.143, 21.007], [1.096, 3.794, 20.511], [9.863, 1.28, 19.087], [3.046, 2.65, 20.32], [8.116, 6.551, 22.824], [0.26, 8.179, 18.617], [5.599, 1.694, 16.77], [1.12, 4.022, 22.635], [7.873, 7.598, 19.298], [6.351, 9.91, 20.927], [3.124, 6.34, 19.33], [0.964, 9.068, 20.533], [2.85, 1.161, 18.867], [2.868, 1.62, 24.642], [2.866, 4.061, 24.593], [3.5, 7.798, 15.429], [7.954, 3.678, 20.452], [9.862, 1.622, 24.642], [2.868, 6.872, 24.642], [10.028, 5.2, 20.872], [9.838, 2.675, 20.646], [6.364, 6.255, 18.494], [7.778, 3.231, 15.746], [6.366, 9.312, 24.59], [8.117, 1.304, 22.816], [4.617, 6.55, 22.823], [2.848, 10.454, 20.907], [9.864, 0.186, 23.115], [4.755, 3.779, 20.617], [6.365, 6.869, 24.641], [9.866, 6.872, 24.64], [4.623, 9.275, 22.63], [4.614, 4.023, 22.633], [2.866, 0.186, 23.114], [4.644, 4.986, 18.993], [1.047, 2.518, 18.777], [1.116, 1.298, 22.831], [4.486, 9.189, 20.493], [4.618, 8.02, 24.214], [9.86, 10.493, 20.914], [2.867, 9.313, 24.583], [8.117, 2.77, 24.211], [7.692, 1.659, 16.856], [4.458, 10.292, 18.787], [8.117, 4.028, 22.629], [6.371, 1.619, 24.639], [8.116, 8.02, 24.216], [9.865, 4.063, 24.586], [6.369, 0.183, 23.114], [2.626, 7.917, 20.482], [1.158, 10.421, 18.922], [9.636, 6.493, 19.284], [8.202, 9.177, 20.52], [4.922, 7.443, 19.528], [1.117, 2.771, 24.219], [8.509, 10.144, 18.766], [2.868, 5.433, 23.119], [9.862, 9.313, 24.587], [9.846, 7.866, 20.891], [2.833, 5.18, 20.995], [6.245, 7.968, 17.224], [1.543, 8.227, 13.846], [9.469, 4.816, 15.531], [1.819, 3.883, 17.55], [0.412, 9.245, 16.061], [2.469, 6.416, 12.772], [3.227, 2.748, 17.519], [8.191, 2.374, 18.695], [4.834, 3.62, 16.065], [8.677, 5.807, 13.764], [8.07, 5.083, 19.0], [8.762, 8.818, 16.9], [2.668, 10.491, 16.948], [4.204, 4.209, 12.865], [1.45, 9.176, 17.497], [9.687, 1.049, 16.94], [4.945, 9.603, 16.558], [0.676, 3.555, 16.305], [7.171, 10.242, 16.134], [2.561, 7.641, 17.707], [1.0, 1.3, 15.088], [9.174, 6.576, 17.153], [6.049, 5.181, 16.831]]}, "structure_after_r2SCAN": {"cell_angstrom": [10.5, 10.5, 30.0], "elements": "O O O O O O O O O O Si O O Si O Si O Si Si Si O O Si O Si Si O O O O O O O O O Si Si Si Si O O O O Si Si Si Si O O O O O O Si O Si Si Si O Si Si O O O Si O O O O O O O O O Hf O O Hf O O O O Hf Hf O Hf Hf O O O O O O O Hf Hf Hf O O O Hf O O O O Hf O O O O O Hf Hf O O O O Hf O O O Hf Hf O O Hf Hf O O O Hf O Hf O O Hf Hf O Hf O Hf O O O O Th Th Al O O O O Th O O Th O O Al O Th O O O Th O O", "tags": "11111101011001100110110011000111111010000000110010101101010001010100000021221212222211112112111112211221111222121222221121212211222221111121221111111111111111111111111", "positions_angstrom": [[10.228, 3.429, 13.685], [4.908, 6.565, 13.065], [9.596, 10.153, 11.216], [1.47, 0.399, 10.114], [9.971, 4.387, 11.109], [2.009, 10.091, 13.535], [4.453, 9.65, 7.119], [1.126, 6.357, 15.268], [8.537, 1.467, 6.671], [8.898, 6.74, 11.342], [3.813, 5.624, 12.279], [7.376, 3.233, 5.358], [0.946, 4.693, 7.36], [3.81, 2.505, 12.75], [5.631, 0.074, 10.882], [6.876, 3.673, 9.281], [5.668, 2.308, 6.883], [5.848, 0.211, 12.463], [1.81, 1.941, 10.534], [7.638, 4.477, 6.399], [7.506, 4.722, 10.322], [6.96, 2.115, 9.769], [7.037, 1.801, 6.143], [3.736, 7.984, 9.178], [2.61, 6.488, 15.86], [10.459, 10.305, 9.859], [4.227, 7.091, 6.772], [0.634, 2.072, 6.951], [2.06, 8.692, 7.253], [7.411, 0.124, 12.743], [3.026, 2.334, 14.143], [4.12, 5.782, 10.683], [9.781, 0.419, 13.745], [0.841, 2.289, 11.757], [8.796, 2.115, 11.896], [10.15, 5.696, 7.383], [8.538, 6.887, 12.944], [1.544, 3.213, 7.689], [5.978, 0.838, 9.53], [6.539, 0.26, 5.766], [0.088, 8.867, 9.085], [5.784, 6.479, 8.748], [7.687, 3.846, 7.897], [4.573, 2.698, 8.009], [5.711, 7.865, 12.582], [4.808, 7.01, 9.907], [0.469, 8.68, 7.503], [9.09, 5.178, 6.258], [5.657, 7.883, 10.972], [5.279, 3.87, 8.923], [5.19, 9.347, 13.164], [10.352, 9.984, 6.727], [3.253, 2.109, 11.278], [8.923, 0.576, 12.413], [9.738, 0.863, 8.858], [10.024, 3.149, 12.139], [5.798, 6.813, 7.141], [8.984, 5.429, 10.381], [4.536, 1.378, 8.964], [9.944, 0.983, 7.257], [3.575, 8.362, 7.589], [7.202, 7.783, 13.126], [6.461, 5.6, 6.312], [9.61, 7.766, 13.785], [6.073, 9.755, 6.982], [5.181, 1.591, 13.011], [9.519, 5.755, 8.876], [6.605, 8.215, 6.83], [3.15, 3.108, 7.348], [6.627, 10.364, 8.398], [1.504, 2.949, 9.276], [10.481, 7.232, 6.986], [4.713, 1.005, 22.373], [1.511, 4.813, 18.424], [1.211, 7.726, 23.763], [1.208, 8.98, 22.18], [3.138, 4.988, 16.255], [6.46, 5.141, 22.662], [6.35, 2.317, 20.031], [1.213, 6.254, 22.375], [6.459, 3.766, 24.133], [8.207, 8.982, 22.18], [9.96, 5.143, 22.663], [4.712, 2.474, 23.764], [6.486, 4.86, 20.554], [1.199, 3.5, 20.058], [9.955, 0.973, 18.668], [3.156, 2.393, 19.9], [8.21, 6.257, 22.372], [0.438, 7.83, 18.214], [5.638, 1.312, 16.499], [1.214, 3.728, 22.183], [7.87, 7.236, 19.092], [6.433, 9.677, 20.491], [3.248, 6.078, 18.915], [1.055, 8.775, 20.095], [2.944, 0.898, 18.465], [2.962, 1.326, 24.19], [2.96, 3.767, 24.141], [3.376, 7.62, 14.96], [8.049, 3.388, 19.99], [9.956, 1.328, 24.19], [2.962, 6.578, 24.19], [10.142, 4.942, 20.423], [9.926, 2.412, 20.203], [6.492, 6.047, 18.036], [7.631, 2.832, 15.393], [6.46, 9.018, 24.138], [8.211, 1.01, 22.364], [4.711, 6.256, 22.371], [2.938, 10.19, 20.477], [9.958, -0.108, 22.663], [4.861, 3.534, 20.151], [6.459, 6.575, 24.19], [9.96, 6.578, 24.189], [4.717, 8.981, 22.178], [4.708, 3.729, 22.182], [2.96, -0.108, 22.663], [4.773, 4.701, 18.46], [1.152, 2.174, 18.388], [1.21, 1.004, 22.38], [4.575, 8.911, 20.057], [4.712, 7.726, 23.762], [9.95, 10.226, 20.461], [2.961, 9.019, 24.132], [8.21, 2.476, 23.759], [7.717, 1.268, 16.504], [4.526, 9.998, 18.374], [8.211, 3.734, 22.177], [6.465, 1.325, 24.187], [8.21, 7.726, 23.764], [9.959, 3.769, 24.134], [6.463, -0.111, 22.662], [2.731, 7.65, 20.059], [1.27, 10.112, 18.496], [9.677, 6.281, 18.909], [8.261, 8.93, 20.052], [5.023, 7.156, 19.131], [1.21, 2.477, 23.767], [8.613, 9.79, 18.262], [2.961, 5.139, 22.667], [9.956, 9.019, 24.135], [9.924, 7.626, 20.48], [2.976, 4.913, 20.559], [6.308, 7.731, 16.821], [1.414, 8.028, 13.588], [9.263, 4.497, 15.42], [1.931, 3.66, 17.093], [0.607, 9.058, 15.686], [2.354, 6.174, 12.575], [3.295, 2.503, 17.102], [8.26, 2.04, 18.304], [5.026, 3.363, 15.794], [8.353, 5.471, 13.649], [8.206, 4.757, 18.513], [8.918, 8.568, 16.17], [2.769, 10.255, 16.537], [4.224, 4.099, 12.753], [1.594, 8.886, 17.134], [9.758, 0.772, 16.538], [5.01, 9.377, 16.149], [0.609, 3.317, 16.057], [7.236, 9.957, 15.646], [2.728, 7.377, 17.291], [1.092, 1.079, 14.871], [9.099, 6.424, 16.805], [6.321, 4.968, 16.35]]}, "run_times": ["melt and quench of 2 cells with the learned potential PET-MAD, 64 runs (167 atoms): 3,600 to 5,682 s each on 4 vCPUs (AMD EPYC).", "r²SCAN relaxation, 127 runs (167 atoms): 162 to 1,112 s each on 16 vCPUs (AMD EPYC, Intel Xeon).", "HSE06 single point, 4 runs (167 atoms): 688 to 862 s each on 16 vCPUs (AMD EPYC, Intel Xeon)."]}